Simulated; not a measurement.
{"formula": "La2MnPt3Si4", "space_group": "P-4m2", "property": "orbital make-up of the electronic states", "method": {"name": "r²SCAN, with Löwdin's projections of the states", "program": "our DFT code", "known_error": "In our tests on 61 crystals, our DFT code and VASP agreed within 0.05 eV on a centre and 1 point on a share nine times in ten, but another choice of orbitals often changes a share by 10 to 60% of itself, and typically moves a centre by 0.1 eV, or by 0.3 for an early metal's d and 0.7 for a metal's p."}, "notes": ["Our DFT code projects the states on free atoms' orbitals, made orthogonal by Löwdin's method, and our own script averages over energy, so counts and shares are approximate.", "A shell's centre is the mean energy of the middle 80% of its filled states, over all its element's atoms, and its marks are the means around their 10% and 90% points. Its count includes its share of the bonds, so a formally empty shell has one too.", "Energies are from the Fermi level, and states are counted down to −12 eV, or −17 for La 5d and Si 3p. A shell may have gaps between its marks, so its centre is a mean and needn't be a level. Weight in a distant band can pull a mark far out, and the centre too.", "Densities of states are of both spins, and are converged to about 5%, except beside narrow peaks and in dips. Those at the Fermi level are averaged over about 0.1 eV, so beside a steep edge they take in its tail.", "The rest of the states lies in shells that aren't named, such as most elements' outer s, or in no orbital, as between the atoms. Most metals' empty p shells aren't projected on, so their neighbours' counts and shares take in part of that weight.", "The d shell of La is wide enough to take in part of the neighbours' states, so its weight in the filled states and at the Fermi level can be too high.", "The f shell of La is empty in the free atom, so its count is mixed in from other states, and its weight in the filled states and at the Fermi level depends much on the projection.", "These states are calculated without spin–orbit coupling, which would split Pt 5d.", "The remaining notes are on the crystal's structure and ground state.", "r²SCAN can give a metal moments that are too large, or that the real one lacks, and can choose the wrong order."], "caution": "The crystal's structure or ground state is in some doubt; see the notes after the results.", "values": {"filled_shells": {"La 5d": {"electrons_per_atom": 2.3, "centre_eV": -2.88, "lower_mark_eV": -8.1, "upper_mark_eV": -0.5}, "La 4f": {"electrons_per_atom": 0.2, "centre_eV": -2.09, "lower_mark_eV": -5.8, "upper_mark_eV": -0.2}, "Mn 3d": {"electrons_per_atom": 5.5, "centre_eV": -3.07, "lower_mark_eV": -4.7, "upper_mark_eV": -1.1}, "Pt 5d": {"electrons_per_atom": 8.9, "centre_eV": -4.3, "lower_mark_eV": -6.3, "upper_mark_eV": -2.2}, "Si 3p": {"electrons_per_atom": 2.9, "centre_eV": -3.62, "lower_mark_eV": -7.3, "upper_mark_eV": -0.7}}, "states_at_the_fermi_level_per_eV_per_atom": 0.38, "mean_states_per_eV_per_atom_in_ranges_from_the_fermi_level": {"−1.5 to 0 eV": 0.54, "−0.3 to 0 eV": 0.39, "0 to 0.3 eV": 0.37, "0 to 1.5 eV": 0.42}, "shares_at_the_fermi_level_percent": {"Si 3p": 31, "La 5d": 24, "Pt 5d": 15, "Mn 3d": 13, "La 4f": 4, "the rest": 12}, "states_at_the_fermi_level_per_eV_per_atom_of_its_element": {"La 5d": 0.46, "La 4f": 0.085, "Mn 3d": 0.51, "Pt 5d": 0.2, "Si 3p": 0.29}}, "structure": {"cell": {"a": 4.238, "c": 10.215}, "sites": [["La", "2g", 0, 0.5, 0.2553], ["Mn", "1a", 0, 0, 0], ["Pt", "1b", 0.5, 0.5, 0], ["Pt", "2g", 0, 0.5, 0.6182], ["Si", "1c", 0.5, 0.5, 0.5], ["Si", "1d", 0, 0, 0.5], ["Si", "2g", 0, 0.5, 0.8627]], "relaxed_in": "r²SCAN", "starting_structure": "a calculated one from the Alexandria database"}, "ground_state": {"method": "r²SCAN", "program": "our DFT code", "energy_above_hull_meV_per_atom": 0, "magnetic_order": "antiferromagnetic"}, "notes_on_the_results": {"notes": ["Within 1.5 eV of the Fermi level the density of states, per eV and atom and averaged over about 0.1 eV, is highest (0.75) at −1.05 eV. It stays above half of that from −2.43 to −0.12 eV, which reaches beyond those 1.5 eV. Within 1.5 eV of the Fermi level it is lowest (0.30) at +0.60 eV.", "The remaining notes are on the crystal's structure and ground state.", "In its magnetic order, a distortion shifts atoms by up to 0.01 Å, which is averaged out in the structure that is given."]}, "run_times": {"this_property": ["Our DFT code, r²SCAN single point with density of states (20 atoms, 225 k-points, 1,296-point k-mesh for the density of states, spin-polarised): 3.8 min on 16 vCPUs (AMD EPYC)."]}}